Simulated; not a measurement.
{"step": "B2* → 2 B*", "face": "TaSi₂(10-12)", "about": "Part of a survey of atoms and small clusters of C, B, Si and P, some with N or O, which a precursor or co-reactant might leave in the thermal atomic layer deposition of TaSi2 on itself. The slab was cut from the crystal at rev-vdW-DF2's lattice (a = 4.800, c = 6.586 Å), and is 7.6 Å thick, with its lowest 52% of atoms held and Si outermost. In rev-vdW-DF2 it had the lowest surface energy of 24 endings of 6 low-index faces that aren't polar, each in its smallest cell, at chemical potentials midway between those of the film's equilibria with its two neighbouring solids. In rev-vdW-DF2's tests of this slab with Cl, CO and an adatom, a finer k-mesh than the energies' moved an energy of adsorption by up to 0.009 eV (0.6%), a wider cell (where the site was the same) by 0.01 eV (0.7%), and more held layers by 0.06 eV (3.8%), where the percentages are of those energies' mean size.", "method": "Plane-wave PAW DFT in our DFT code. rev-vdW-DF2 made the structures and vibrations, from starts that learned potentials proposed, and r²SCAN+rVV10, optB88-vdW and RPBE are single points on those structures. optB88-vdW is close kin to rev-vdW-DF2, so their agreement shows little, and RPBE has no dispersion, so it binds large fragments too weakly. A star marks what is adsorbed. Each fragment is alone in its cell on a clean face, where a film that grows is crowded and rough. Energies are electronic, with no zero-point energy unless they say so. The slab is Ta27Si60, with its lowest 45 atoms held, in a cell of 1.53 nm² by 22.5 Å, with a dipole correction. Its k-mesh is 2×2 shifted for structures and 3×3 shifted for energies, which are extrapolated from a Gaussian smearing of 0.2 eV. Each energy had a search for lower electronic states. rev-vdW-DF2's also tested for a magnet, and the other methods have spin only where it found one. Wavenumbers are with the slab held still, so by the reduced mass the stretch of a bond to one of its atoms is too low, by up to about half where that atom is much the lighter. Reactants and products are each at their lowest found, and apart, from runs that aren't among those timed here. Atoms count as bonded within 1.22 times the sum of their covalent radii plus 0.1 Å, and hollows of different stacking aren't told apart.", "search": "The learned potential PET-MAD began 18 scans and 40 guesses with the bonds half made, and refined the lowest, which it also tried at 24 other places. Another learned potential climbed from 32 copies of the lowest tops. DFT tried 2 of the lowest paths, and a lower one may exist. Moves between sites and conformers are taken to be faster than the step. One calculator jumped between all these structures, which is the likely cause of any warning on its trajectory's energy.", "known_errors": ["Against 15 barriers of small molecules on Ru, Rh, Ir and NiAl, derived from measurements (three are those of functionals that match molecular beams, one of them RPBE), the mean absolute error was 0.41 eV (46% of the mean size) in rev-vdW-DF2, 0.50 (55%) in r²SCAN+rVV10, 0.35 (39%) in optB88-vdW and 0.16 (18%) in RPBE. On average rev-vdW-DF2 put the 7 from the gas 0.56 eV (77%) too low, the 5 splittings on the surface 0.29 eV (31%) too low and the 3 recombinations 0.28 eV (22%) too high. In rev-vdW-DF2, 29 differences between them of over 0.2 eV (0.87 on average) were 58% off, and 86% had the right sign. So rev-vdW-DF2 missed our pass mark (0.2 eV and 25%, with differences under 50% off and 85% right in sign). RPBE met it. Trends between faces are barely tested. No measured case had a halogen, a precursor or a large ligand, or was on Mo or a silicide.", "No measured case had B, Si, P, a bare cluster or a C–C scission, and the error in an energy of formation grows with each atom.", "A random 162 steps were searched again on PET-MAD alone, about three times as hard and from another seed. In rev-vdW-DF2 its top was over 0.1 eV lower (about 14% of a typical barrier) in 24, and that much higher in 11. Only 10 of the lower ones were converged saddles that lead to the products, and those were at most 0.5 eV lower.", "As a test of the program alone, VASP made r²SCAN+rVV10 single points on the same structures for 1099 steps of smaller fragments without spin. Its barriers differed from our DFT code's by a mean 0.004 eV (0.6% of their mean size), and by at most 0.03."], "outcome": "The top is a saddle that was converged on DFT's forces, with a negative curvature along its mode. DFT relaxations from its two sides gave the structures before and after it. Those could stop at 0.05 eV/Å, so either may be a shelf and no true minimum.", "top_above_the_reactants_eV": {"rev-vdW-DF2": 0.94, "r²SCAN+rVV10": 0.99, "optB88-vdW": 0.95, "RPBE": 0.97, "range": "0.05 eV, 5% of their mean size (0.05 eV without RPBE)"}, "reaction_energy_eV": {"rev-vdW-DF2": -0.35, "r²SCAN+rVV10": -0.31, "optB88-vdW": -0.34, "RPBE": -0.38, "range": "0.07 eV, 20% of their mean size (0.04 eV without RPBE)", "signs": "agree"}, "rates": {"about": "By transition-state theory, at kT/h over the highest in free energy of the top and the two sides, with no tunnelling, diffusion or count of equivalent paths. Where two fragments meet, a constant is per site, and is to be multiplied by both coverages. The adsorbate's atoms vibrate harmonically on a rigid slab, with imaginary modes and those under 50 cm⁻¹ raised to that, which understates the entropy of what is loosely bound.", "°C": [200, 300, 400], "forward": {"rev-vdW-DF2_zero_point_change_to_the_top_eV": -0.04, "rev-vdW-DF2_prefactor_over_the_top_at_300_°C_per_s": "7.8e+12", "log10_rate_constant_per_s": {"rev-vdW-DF2": [3.3, 5.0, 6.2], "r²SCAN+rVV10": [2.8, 4.6, 5.8], "optB88-vdW": [3.2, 4.9, 6.1], "RPBE": [3.0, 4.8, 6.0], "range": [0.5, 0.4, 0.4], "range_without_RPBE": [0.5, 0.4, 0.4]}}, "backward": {"rev-vdW-DF2_zero_point_change_to_the_top_eV": -0.04, "rev-vdW-DF2_prefactor_over_the_top_at_300_°C_per_s": "9.9e+12", "log10_rate_constant_per_s": {"rev-vdW-DF2": [-0.4, 2.0, 3.7], "r²SCAN+rVV10": [-0.5, 1.9, 3.6], "optB88-vdW": [-0.4, 2.0, 3.6], "RPBE": [-1.0, 1.5, 3.2], "range": [0.6, 0.5, 0.5], "range_without_RPBE": [0.1, 0.1, 0.1]}}}, "in_rev-vdW-DF2": {"apart": {"B2*": "B to 2 Si and 2 Ta; B to 1 Si and 2 Ta", "B*": "B to 3 Si and 3 Ta"}, "along_the_path": {"before": {"eV_against_the_top_on_the_structures_mesh": -0.96, "parting_B1–B2_Å": 1.58, "bonded": "B to 2 Si and 2 Ta; B to 1 Si and 2 Ta"}, "top": {"eV_against_the_top_on_the_structures_mesh": 0.0, "parting_B1–B2_Å": 2.44, "bonded": "B to 3 Si and 2 Ta; B to 1 Si and 2 Ta"}, "after": {"eV_against_the_top_on_the_structures_mesh": -0.55, "parting_B1–B2_Å": 3.51, "bonded": "B to 3 Si and 3 Ta (×2)"}}, "at_the_top": {"bonds_to_the_slab_Å": {"B1–Si(s)": [2.04, 2.08, 2.16], "B1–Ta(s)": [2.29, 2.44], "B2–Si(s)": [1.97], "B2–Ta(s)": [2.13, 2.37]}, "bader_charge_e": -2.32, "bader_charges_e": {"B1": -1.32, "B2": -1.0}, "work_function_eV": {"clean": 4.94, "with_it": 4.87}, "d_band_centre_of_the_bonded_atoms_when_clean_eV": 0.59, "largest_move_of_a_slab_atom_Å": 1.15, "wavenumbers_cm-1": "27i 328 361 459 625 737", "structure_Å": "B1 0.00 0.00 -0.45; B2 -0.79 -2.29 -0.21; Si(s) 0.41 0.35 -2.54; Ta(s) -2.03 -0.78 -1.55; Ta(s) 1.03 -1.89 -1.24; Si(s) -1.29 1.63 -0.61; Si(s) 1.97 0.50 -0.25; Si(s) -2.52 -3.21 -0.05"}}, "notes_on_the_results": {"doubts": ["The top moves an atom of the slab by 1.15 Å, so it doesn't simply lie on the face as that was cut."]}, "run_times": ["a search for a fragment's poses with the learned potential PET-MAD (89 atoms): 178 s on 16 vCPUs (AMD EPYC).", "a search for a step's saddles with the learned potential PET-MAD (89 atoms): 840 s on 16 vCPUs (AMD EPYC).", "rev-vdW-DF2 search for a saddle and its ends in our DFT code, with the learned potential PET-MAD choosing the steps, 2 runs (89 atoms): 591 to 688 s each on 16 vCPUs (AMD EPYC).", "rev-vdW-DF2 relaxation of a slab in our DFT code (87 atoms): 36 s on 16 vCPUs (AMD EPYC).", "rev-vdW-DF2 single point on a slab in our DFT code, with a search for lower electronic states, 3 runs (87 to 89 atoms): 24 to 413 s each on 16 vCPUs (AMD EPYC).", "r²SCAN+rVV10 single point on a slab in our DFT code, with a search for lower electronic states, 2 runs (87 to 89 atoms): 109 to 150 s each on 16 vCPUs (AMD EPYC).", "optB88-vdW single point on a slab in our DFT code, with a search for lower electronic states, 2 runs (87 to 89 atoms): 45 to 79 s each on 16 vCPUs (AMD EPYC, Intel Xeon).", "RPBE single point on a slab in our DFT code, with a search for lower electronic states, 2 runs (87 to 89 atoms): 39 to 70 s each on 16 vCPUs (AMD EPYC, Intel Xeon).", "searches for saddles and their ends with a learned potential, and not DFT (89 atoms): 9 s on one shared H100.", "rev-vdW-DF2 force constants of an adsorbate by finite differences in our DFT code (89 atoms): 201 s on 16 vCPUs (AMD EPYC)."]}